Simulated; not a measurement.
{"formula": "MnPt7Sb2", "space_group": "I4/mmm", "property": "electric field gradients and quadrupole couplings", "method": {"name": "r²SCAN", "program": "dft", "known_error": "These runs use the DFT code's usual PAW data, as the ground state did."}, "notes": ["The gradients are for atoms at rest. Vzz is the tensor's principal value of largest size. A coupling is the size of eQVzz/h, for the isotope's tabulated quadrupole moment Q (Stone, IAEA, INDC(NDS)-0833, 2021). A site's number counts its element's sites in the structure's order.", "Spin–orbit coupling is left out, which can move the gradients at and beside Pt and Sb. In our tests it moved some heavy elements' by next to nothing, and Bi's in Bi₂Se₃ by over half.", "The gradients are those of the magnetic state, whose order, uneven filling of the orbitals or slight distortion can give a site a gradient or an asymmetry that the structure's symmetry forbids. Where it makes a site's atoms differ, the largest is given. An NQR line leaves out the hyperfine field of that order, which would split it.", "The remaining notes are on the crystal's structure and ground state.", "r²SCAN can give a metal moments that are too large, or that the real one lacks, and can choose the wrong order."], "caution": "Some of these results are doubtful; see the notes after them.", "structure": {"cell": {"a": 3.94, "c": 22.672}, "sites": [["Mn", "2a", 0, 0, 0], ["Pt", "2b", 0, 0, 0.5], ["Pt", "4d", 0, 0.5, 0.25], ["Pt", "8g", 0, 0.5, 0.0867], ["Sb", "4e", 0, 0, 0.3328]], "relaxed_in": "r²SCAN", "starting_structure": "a calculated one from the Alexandria database"}, "values": {"sites": {"Mn": {"Vzz_1e21_V_per_m2": -0.43, "asymmetry": 0.0, "isotope": "55Mn", "quadrupole_coupling_size_MHz": 3.44, "highest_NQR_line_MHz": 1.03}, "Pt1": {"Vzz_1e21_V_per_m2": -9.43, "asymmetry": 0.0, "Vzz_axis": "along c"}, "Pt2": {"Vzz_1e21_V_per_m2": 19.5, "asymmetry": 0.0, "Vzz_axis": "along c"}, "Pt3": {"Vzz_1e21_V_per_m2": 10.2, "asymmetry": 0.22, "Vzz_axis": "along c"}, "Sb": {"Vzz_1e21_V_per_m2": -4.13, "asymmetry": 0.0, "isotope": "121Sb", "quadrupole_coupling_size_MHz": 54.2, "highest_NQR_line_MHz": 16.3}}}, "ground_state": {"method": "r²SCAN", "program": "dft", "energy_above_hull_meV_per_atom": 12, "magnetic_order": "antiferromagnetic", "kind_of_order_is_decided_in_this_method": false}, "notes_on_the_results": {"notes": ["By Löwdin's projections in the DFT code, Pt1's d orbitals hold 9.10 electrons, and dxy + dx²−y² − (dxz + dyz)/2 − dz² is +0.02, with z along the axis of Vzz; Pt2's d orbitals hold 9.10 electrons, and dxy + dx²−y² − (dxz + dyz)/2 − dz² is −0.03, with z along the axis of Vzz; Pt3's d orbitals hold 9.07 electrons, and dxy + dx²−y² − (dxz + dyz)/2 − dz² is −0.03, with z along the axis of Vzz. These counts move charge from anions to cations, so they compare only between sites with like neighbours, and to about 0.03 electron. A positive imbalance makes Vzz more positive, but uneven p orbitals, which aren't counted, often outweigh it.", "The gradient at Pt1, Pt2 and Pt3 is what is left of large parts that cancel.", "At Mn and Sb, a coarser mesh of k-points may change the gradient by up to a quarter, or by 0.04 × 10²¹ V/m² where it is small.", "We haven't compared a gradient at Pt1, Pt2 and Pt3 with measurement, so the known error doesn't cover it.", "The remaining notes are on the crystal's structure and ground state.", "The magnetic order is undecided, since the lowest states are too close to rank with confidence."]}, "run_times": {"this_property": ["r²SCAN single point with electric field gradients (20 atoms, 512 k-points, spin-polarised): 66 s on 16 vCPUs (Intel Xeon).", "r²SCAN single point with electric field gradients on a coarser k-mesh as a check (20 atoms, 324 k-points, spin-polarised): 2.0 min on 16 vCPUs (Intel Xeon).", "r²SCAN single point (20 atoms, 392 k-points, spin-polarised): 69 s on 16 vCPUs (AMD EPYC).", "Together these used 68 vCPU-minutes."]}}